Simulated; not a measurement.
{"molecule": "BCl2I", "what": "The cross section and rate for the ionisation of dichloroiodoborane by electrons, with its polarisability, in the gas", "formula": "BCl2I", "about": "Each species is calculated as one molecule in vacuum, in its lowest form found. Molecules are chosen to fill series, and some have never been made.", "series": ["The ions of MCl2I, in the gas", "The ions of BIX2, in the gas", "The ions of BCl2X, in the gas", "The ions of BClₙI, in the gas", "The ions of BCl₃₋ₙIₙ, in the gas"], "method": {"structure": "The lowest form found of the neutral, a singlet, from starts that the learned potential OrbMol-v2 proposed. It was relaxed in ωB97X-D3(BJ), in PySCF.", "cross_section": "The binary-encounter-Bethe (BEB) model of Kim and Rudd (Phys. Rev. A 50, 3954), a formula with no fitted constant, on the binding and kinetic energies of Hartree–Fock orbitals from PySCF 2.15.1. Those are in def2-TZVP. The level with the largest share (92%) of the orbital that ωB97X-D3(BJ)'s ion lacks is moved to ωB97M-V's vertical ionisation energy, as is any that lies above that, and the others keep Hartree–Fock's energies, which are often too deep. The rates depend strongly on those levels, so they're rougher than the peak. It's the total over all the ions that a collision gives, but leaves out excitation followed by autoionisation. Orbitals of like energies are listed together. Atoms beyond Ne have that basis uncontracted, and SBKJC core potentials, after Huo and Kim (Chem. Phys. Lett. 319, 576). Ionisation from those cores is left out.", "on_G₀W₀'s_levels": "The same sum, on ωB97X-D3(BJ)'s orbitals in that basis, with their binding energies from PySCF's G₀W₀ (density-fitted, by analytic continuation), and with no level moved. Each estimates a band of the photoelectron spectrum, without spin–orbit coupling, though beyond about 20 eV a real band often breaks up into satellites. Levels that DFT puts deeper than 40 eV only keep DFT's energies, and are marked so. A level's make-up is Löwdin's, in the free atoms' orbitals.", "dipole_and_polarisability": "ωB97M-V without its VV10 term, in PySCF, with all electrons in x2c-TZVPPall and diffuse functions. The polarisability is the electronic part alone, from the dipole in small static fields."}, "checks_against_measurements": ["On 13 measured peak cross sections of main-group molecules (etchants, CO2 and halides of Si, Ga, Ge and Sn), BEB on Hartree–Fock's levels is off by a mean of 1.54 Å² (20.6%), and it misses the limits that were set beforehand (20% in values, 50% in their differences, and 85% of those with the right sign). Its mean signed error is -9.8%, and its largest is 3.71 Å². Its differences between related molecules are 38% off, and 10 of the 11 that are clearly not zero have the right sign. On those 13, BEB on G₀W₀'s levels is off by 22.7%, and misses the limits too. On 7 more (alcohols, oxides of nitrogen and C2H2), which are too few to judge, the two are off by 12.5% and 20.6%, or 16.1% and 19.5% with a rough value for SiMe4.", "The rates, and the cross sections away from the peak, aren't checked.", "On 240 measured photoelectron bands up to 20 eV, of 50 small closed-shell molecules with no metal (matched in order), G₀W₀ is off by a mean of 0.24 eV (1.6%) and at most 1.0 eV, which passes the limit of 3% that was set beforehand. On 58 measured first bands of closed shells, many with heavy atoms, G₀W₀ is off by a mean of 0.15 eV (1.3%) and at most 0.5 eV, which passes the limit of 3% that was set beforehand. Radicals' aren't checked.", "On 16 measured polarisabilities (of hydrides, halides, three metallocenes and OsO4), ωB97M-V is off by a mean of 0.31 Å³ (3.6%), which passes the limit of 6% that was set beforehand, as do its trends. It had no case like this one, so this counts as unchecked."], "vertical_ionisation_energy_eV": {"ωB97M-V": 9.93, "PBE0-D3(BJ)": 9.86, "r²SCAN-D4": 9.75, "B2GP-PLYP-D3(BJ)": 9.93, "CCSD(T)": 10.0}, "Hartree–Fock_orbitals_[binding_eV,kinetic_eV,electrons]": [[10.5, 14.8, 2, "moved to the ionisation energy"], [10.8, 13.8, 2], [12.3, 22.1, 2], [13.1, 24.2, 4], [14.7, 20.4, 2], [15.4, 19.5, 2], [16.4, 24.8, 2], [18.8, 25.9, 2], [25.3, 11.6, 2], [30.5, 15.7, 2], [31.7, 15.8, 2], [211.3, 297.0, 2]], "BEB_cross_section_Å²": {"10 eV": 0.0141, "12 eV": 0.622, "15 eV": 2.23, "20 eV": 5.34, "30 eV": 9.3, "50 eV": 12.1, "70 eV": 12.4, "100 eV": 11.7, "200 eV": 8.87, "500 eV": 5.0, "1000 eV": 2.98}, "its_peak": {"eV": 64, "Å²": 12.5}, "BEB_rate_coefficient_for_Maxwellian_electrons_m³_per_s": {"kT = 2 eV": {"value": 3.6e-16, "with_the_methods'_highest_and_lowest_ionisation_energies": [3.5e-16, 3.8e-16]}, "kT = 3 eV": {"value": 2.9e-15, "with_the_methods'_highest_and_lowest_ionisation_energies": [2.9e-15, 3.1e-15]}, "kT = 5 eV": {"value": 1.9e-14, "with_the_methods'_highest_and_lowest_ionisation_energies": [1.9e-14, 1.9e-14]}, "kT = 10 eV": {"value": 9.4e-14, "with_the_methods'_highest_and_lowest_ionisation_energies": [9.4e-14, 9.6e-14]}}, "on_G₀W₀'s_levels": {"G₀W₀_levels_[binding_eV,kinetic_eV,electrons,make-up]": [[10.2, 15.6, 2, "88% I 5p"], [10.5, 14.4, 2, "87% I 5p"], [11.8, 22.6, 2, "60% Cl 3p, 34% I 5p"], [12.4, 24.3, 4, "96% Cl 3p"], [13.9, 20.3, 2, "71% Cl 3p, 24% B 2p"], [14.5, 19.5, 2, "46% Cl 3p, 25% I 5p"], [15.3, 24.8, 2, "75% Cl 3p"], [17.4, 26.5, 2, "56% Cl 3p"], [21.8, 11.7, 2, "74% I 5s"], [25.9, 15.9, 2, "78% Cl 3s, 21% B 2p"], [26.9, 16.1, 2, "71% Cl 3s"], [190.5, 296.5, 2, "100% B 1s", "DFT's"]], "BEB_cross_section_Å²": {"12 eV": 0.626, "15 eV": 2.55, "20 eV": 5.99, "30 eV": 10.3, "50 eV": 13.3, "70 eV": 13.6, "100 eV": 12.7, "200 eV": 9.56, "500 eV": 5.36, "1000 eV": 3.19}, "its_peak": {"eV": 63, "Å²": 13.6}, "BEB_rate_coefficient_for_Maxwellian_electrons_m³_per_s": {"kT = 2 eV": 3.9e-16, "kT = 3 eV": 3.3e-15, "kT = 5 eV": 2.1e-14, "kT = 10 eV": 1e-13}, "agreement": "Its first level, at 10.17 eV, is 1% above ωB97M-V's vertical ionisation energy without its spin–orbit shift. Its peak is 9% above that on Hartree–Fock's levels, and its rate at kT = 3 eV is 11% above theirs."}, "in_ωB97M-V": {"dipole_moment_D": 0.06, "mean_polarisability_Å³": 11.3}, "atoms_in_ωB97X-D3(BJ)_Å": "B 0.000 0.000 0.000; Cl -1.650 -0.531 -0.056; Cl 0.896 -0.103 1.482; I 0.917 0.773 -1.733", "run_times": ["ωB97X-D3(BJ) relaxations of a neutral species, with its vibrations, and its single points in four functionals and with spin–orbit coupling, and its ions at that structure, its Hartree–Fock orbitals and its dipole in small fields, in PySCF (4 atoms): 268 s on 4 vCPUs (AMD EPYC).", "ωB97X-D3(BJ) single points of a neutral and its cation, with the neutral's Hartree–Fock orbitals and G0W0 levels, in PySCF (4 atoms): 37 s on 4 vCPUs (AMD EPYC)."]}